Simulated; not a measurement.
{"defect": "a vacancy of O", "place": "4.1 Å into the amorphous HfO₂ from interface 1, amorphous In₂O₃ under amorphous HfO₂", "stack": "amorphous HfO₂ on amorphous In₂O₃", "series": ["the O vacancy in a stack of amorphous HfO₂ on amorphous In₂O₃, by its depth at interface 1, amorphous In₂O₃ under amorphous HfO₂"], "model": "The clean cell has 250 atoms and is 11.0 × 11.0 Å in the plane. It repeats 14 Å of amorphous In₂O₃ and 12 Å of amorphous HfO₂, with no vacuum. The periodic stack has 14 Å of amorphous In₂O₃ and 12 Å of amorphous HfO₂, with two abrupt interfaces and no hydrogen. Both glasses were melted and quenched together, with walls to keep their cations from mixing, on the learned potential NEP89, and then annealed on the learned potential PET-MAD, while a restraint kept the layers from polarising along the normal. This one was chosen from 8 that r²SCAN relaxed, by their energies, gaps, built-in fields and odd coordinations. r²SCAN aged it by keeping whichever of 420 local disturbances lowered it without ordering the glass further, and relaxed its atoms and its period at a fixed area. It is one model of many possible local structures.", "method": "Plane-wave PAW DFT in our DFT code, with waves that fade out about a cutoff of 510 eV and end at 561, the one k-point (¼, ¼, ¼) and 0.01 eV of Gaussian smearing. The meta-GGA r²SCAN and the screened hybrid HSE06 each relaxed all the atoms, at a fixed lattice. The learned potential PET-MAD, which knows no charge, relaxed 40 starts near this site and proposed 4 forms. Rough neutral single points, and then the relaxed states' orbitals, suggested which charges could be stable with the Fermi level between about -0.3 and 3.6 eV on HSE06's scale below. No charge past ±4 was tried, nor past ±2 in a cell that differs from the clean one only by an O atom or an added H. r²SCAN relaxed the likeliest forms, and some that were built by rule, with the charge +2, +1 or 0. In each charge that it held, it also relaxed any new form among the lowest two that another learned potential found from those forms and 32 or more distortions. That search had two rounds, whose starts and forms are counted together, repeats included. The second had more and other distortions, and handed up to twice as many forms to r²SCAN. In the end each charge's Gaussian was moved across the layers from the defect's centre, by its fitted dipole over that charge and by 4 Å at most. The dipole was fitted again there, and that correction is the one used unless it gave a lower energy. The forms were then ranked again. HSE06 relaxed the lowest of them and further starts, with the charge +2, +1 or 0. Each charge's lowest state was then solved again, in every functional, with a free spin and a search for lower electronic states. A charge counts only if it stays at the defect. Its periodic images are removed by this study's own solution of Komsa and Pasquarello's model, with a Gaussian charge and a fitted dipole between layers of calculated permittivity, lined up at the far atoms. As a check, HSE06 relaxed each state again in a cell of twice the area, without that search. A layer's band edges are calculated apart, in the same functional on a k-mesh, and lined up by the potential at its inner atoms. They are the bulk material's, and lack a thin layer's confinement, though a monolayer's are those of the lone sheet. A crystal's have r²SCAN's shift from spin–orbit coupling, which nothing else has, and a glass's lie in the tails of its bands. No energy has vibrations or temperature.", "known_errors": "Against 10 measured levels of dangling bonds at Si and SiC under SiO₂, HSE06 was 0.58 eV off on average (28% of the gap). That failed our check, as it did no better between like cases than predicting no change. On Si its +1/0 levels were on average 0.31 eV too low (28%), and its 0/−1 levels 0.13 eV too high (12%). On SiC those of a C adatom over a second-layer C, which may not be the measured centre, were 2.01 eV too high (62%). Against 46 measured levels of main-group defects in bulk crystals, placed in the middle of such stacks' channels, HSE06 gave a value for 43, and was 0.13 eV off on average (7% of the gap). That missed our marks, but beat predicting no change between like cases. Against 24 measured levels of transition metals placed likewise, HSE06 was 0.18 eV off on average (13% of the gap). That passed our check. Against 9 measured levels in insulators, which are less surely assigned, HSE06 gave a value for 7, and was 0.54 eV off on average (8% of the insulator's calculated gap), mostly too low. That missed our marks, but beat predicting no change between like cases. Against 36 measured valence offsets at insulators, HSE06 was 0.73 eV off on average (36% of their size), mostly too low. That missed our marks, but beat predicting no change between like cases. HSE06's isotropic hyperfine couplings were a median of 22% from 9 measured ones. That missed our marks, but beat predicting no change between like cases. A 4×4 k-mesh moved r²SCAN's formation energies of seven defects by up to 0.03 eV (about 1%) in a stack on Si that is 12 Å wide, and a Si vacancy's by 0.18 eV (about 5%) in one of 11 Å. The search for forms had one round unless the method says two, and it can miss a lower one, above all in a glass. After one round, a harder search put some charge over 0.1 eV lower in r²SCAN in 18 of 70 random defects, by 0.55 eV on average (19% of those formation energies) and up to 1.3. After two, a third round did so in 8 of 50 others, by 0.47 eV on average (23% of those formation energies) and up to 1.0. A state with fewer than two unpaired electrons had our DFT code's light search for lower electronic states, and its standard one lowered none of 180 such states. In 139 defects, VASP's r²SCAN levels on the same structures differed by 0.02 eV on average (0.8% of the first layer's HSE06 gap).", "notes": ["In HSE06's charge +2 every held start rebonded, so that the defect left the site at which it was made, or spread into the glass. A level to a charge that stayed includes that rearrangement, which needn't be undone when the carrier returns.", "No vacancy was annealed. An ionic glass can close up around an ionised one, so charge +2 may reach lower forms, which would raise its levels. In two bulk cells of amorphous IGZO, anneals gained 0.5 to 0.9 eV, though much of that may have been the glass's own ageing.", "The defect may have further levels in its own layer's wider gap, since a charge whose orbital lies in the bands of amorphous In₂O₃ can't be kept on it here.", "At a level outside the gap of amorphous In₂O₃, one of the two charges would in time give its carrier to those bands. It stays at the defect here, since this thin cell's gap is wider or its own atoms hold it.", "In the cell of twice the area, the stack rearranged far from the defect in charge +2, so that gives no check."], "conventions": "Edges, levels and orbitals count from each functional's own valence edge of amorphous In₂O₃, where that layer comes nearest to the defect. A formation energy has the Fermi level there, and exchanges atoms with O₂ molecules. Atoms keep their numbers in the clean stack. The near atoms' places count from the defect's centre, with z across the layers. Each is at its periodic image nearest that, so a bond may cross the cell's edge. An IAO charge is an atom's charge in our DFT code's intrinsic atomic orbitals. A distortion includes any shift of whole layers against each other, which so small a cell can exaggerate.", "the_site_in_the_clean_stack_in_HSE06": {"atoms": [{"atom": "O188", "bonds_angstrom": ["Hf 2.163", "Hf 2.176", "Hf 2.188", "Hf 2.237"], "bond_angles_degrees": [92.3, 99.7, 100.0, 102.7, 119.5, 136.5], "iao_charge": -0.79}], "distances_between_its_neighbours_angstrom": [3.18, 3.32, 3.37, 3.4, 3.82, 4.05]}, "band_edges_eV": {"HSE06": {"amorphous In₂O₃": {"valence": 0.0, "conduction": 2.04}, "amorphous HfO₂": {"valence": -0.27, "conduction": 5.28}}, "HISS": {"amorphous In₂O₃": {"valence": 0.0, "conduction": 2.96}, "amorphous HfO₂": {"valence": -0.29, "conduction": 6.06}}, "TASK": {"amorphous In₂O₃": {"valence": 0.0, "conduction": 2.02}, "amorphous HfO₂": {"valence": -0.28, "conduction": 5.04}}, "r²SCAN": {"amorphous In₂O₃": {"valence": 0.0, "conduction": 1.12}, "amorphous HfO₂": {"valence": -0.27, "conduction": 4.18}}}, "lowest held charges as the Fermi level rises through the gap of amorphous In₂O₃": {"HSE06": ["+2"], "HISS": ["+2"], "TASK": ["+2"], "r²SCAN": ["+2"]}, "charge_transition_levels": [{"charges": "+2/0", "eV": {"HSE06": 4.06, "HISS": 4.73, "TASK": 3.49, "r²SCAN": 3.23}, "against amorphous In₂O₃": {"over the conduction edge": ["HSE06", "HISS", "TASK", "r²SCAN"]}, "in_HSE06": {"both_charges_can_be_the_lowest": true, "note": "The two charges differ in their bonds, so the distortion and any relaxation energy include that rebonding, which may have a barrier.", "from the edges of amorphous In₂O₃, eV": {"over_valence": 4.06, "under_conduction": -2.02}, "from the edges of amorphous HfO₂, eV": {"over_valence": 4.33, "under_conduction": 1.23}}}], "charge_states": [{"charge": "+2", "formation_energy_eV": {"HISS": -2.86}, "in_HSE06": {"net_spin_moment_mu_B": 0, "atoms": [{"atom": "Hf150", "bonds_angstrom": {"O245": 2.002, "O206": 2.028, "O250": 2.05, "O232": 2.092, "O193": 2.228, "O231": 2.453}, "iao_charge": 1.61, "iao_charge_in_the_clean_stack": 1.53}, {"atom": "Hf161", "bonds_angstrom": {"O245": 2.061, "O186": 2.093, "O172": 2.11, "O222": 2.121, "O59": 2.127, "O193": 2.188, "O76": 2.237}, "iao_charge": 1.55, "iao_charge_in_the_clean_stack": 1.55}, {"atom": "Hf144", "bonds_angstrom": {"O208": 1.977, "O106": 2.009, "O201": 2.047, "O206": 2.189, "O235": 2.282, "O180": 2.29}, "iao_charge": 1.6, "iao_charge_in_the_clean_stack": 1.58}, {"atom": "Hf141", "bonds_angstrom": {"O197": 1.926, "O183": 2.03, "O245": 2.049, "O201": 2.157, "O250": 2.233, "O174": 2.34}, "iao_charge": 1.57, "iao_charge_in_the_clean_stack": 1.52}, {"atom": "In24", "bonds_angstrom": {"O107": 2.085, "O202": 2.097, "O84": 2.145, "O68": 2.184, "O61": 2.308}, "iao_charge": 1.22, "iao_charge_in_the_clean_stack": 1.22}, {"atom": "O174", "bonds_angstrom": {"Hf147": 2.058, "Hf166": 2.099, "Hf141": 2.34}, "bond_angles_degrees": [95.0, 101.5, 130.6], "iao_charge": -0.81, "iao_charge_in_the_clean_stack": -0.8}, {"atom": "In29", "bonds_angstrom": {"O112": 2.094, "O102": 2.121, "O130": 2.142, "O87": 2.143, "O116": 2.24}, "iao_charge": 1.23, "iao_charge_in_the_clean_stack": 1.25}, {"atom": "O250", "bonds_angstrom": {"Hf150": 2.05, "Hf142": 2.076, "Hf141": 2.233}, "bond_angles_degrees": [101.7, 107.6, 149.6], "iao_charge": -0.78, "iao_charge_in_the_clean_stack": -0.79}], "distances_across_the_defect_angstrom": {"Hf150–Hf141": 3.32, "Hf150–Hf161": 3.38, "Hf144–Hf141": 3.71, "Hf161–Hf141": 3.79, "Hf150–Hf144": 3.89, "Hf161–Hf144": 4.98}, "new_bonds_angstrom": {"In29–O116": 2.24, "Hf141–O174": 2.34, "Hf144–O180": 2.29, "Hf144–O235": 2.28, "Hf150–O250": 2.05, "Hf161–O245": 2.06}, "broken_bonds_angstrom": {"In24–O174": 3.24, "In29–O250": 3.83, "O98–Hf169": 2.91, "O129–Hf147": 3.21, "Hf142–O245": 4.48, "Hf166–O197": 3.19}, "largest_move_of_a_host_atom_angstrom": {"within 5 Å": 2.34, "beyond": 0.8}, "included_correction_for_periodic_images_eV": 0.24, "near_atoms_angstrom": {"O245": [-0.39, 0.37, 0.06], "Hf150": [-1.22, -1.4, -0.39], "Hf141": [-0.06, 1.44, -1.66], "Hf161": [-0.55, 0.84, 2.05], "O206": [0.6, -2.08, -0.97], "O250": [-1.37, -0.31, -2.12], "O193": [-1.42, -1.15, 1.82], "O186": [1.37, 1.61, 1.75], "O201": [0.71, -1.88], "O183": [0.35, 2.9, -0.31], "Hf144": [2.56, -1.15, -1.29], "O208": [2.91, -1.15, 0.66], "O222": [0.78, -0.42, 3.12], "O59": [-1.84, 2.36, 1.3], "O232": [-3.18, -1.87, 0.17], "O197": [-1.55, 2.41, -2.39], "Hf169": [2.4, 2.98, 0.75], "O231": [-1.67, -3.03, -2.16], "O172": [-2.25, 1.01, 3.3], "O106": [2.0, -1.95, -3.04], "O76": [0.11, 2.02, 3.84], "O174": [1.07, 3.1, -2.87], "Hf142": [-2.39, -1.47, -3.5], "O116": [-0.45, -1.82, -4.32], "Hf147": [2.88, 2.2, -3.21], "O235": [4.75, -0.56, -1.08], "Hf166": [0.55, 4.66, -1.56], "O180": [3.95, -2.94, -1.65], "O102": [1.77, 0.93, -4.84], "In29": [0.1, -0.1, -5.64], "O107": [-1.85, 3.01, -5.02], "O68": [-0.65, -5.32, -3.14], "O130": [-1.87, 0.08, -6.45], "In24": [-0.64, 4.71, -5.1], "O87": [0.27, 1.5, -7.06], "O112": [0.2, -1.56, -7.15], "O202": [-1.07, -4.36, -5.79], "O84": [1.28, 4.53, -6.04], "O61": [-0.98, 4.34, -7.35]}}, "higher_forms_without_the_electronic_search": {"r²SCAN": [{"eV_higher": 0.53, "net_spin_moment_mu_B": 0, "new_bonds_angstrom": {"In29–O116": 2.32, "Hf141–O174": 2.25, "Hf144–O180": 2.35, "Hf144–O235": 2.23, "Hf149–O219": 2.65, "Hf161–O245": 2.21}, "broken_bonds_angstrom": {"In24–O174": 3.02, "Hf142–O245": 4.04}}]}}, {"charge": "0", "formation_energy_eV": {"HSE06": 6.16, "HISS": 6.6, "r²SCAN": 6.43}, "in_HSE06": {"net_spin_moment_mu_B": 0, "atoms": [{"atom": "Hf150", "bonds_angstrom": {"O245": 1.95, "O206": 2.0, "O232": 2.019, "O193": 2.117, "O231": 2.272}, "iao_charge": 1.3, "iao_charge_in_the_clean_stack": 1.53}, {"atom": "Hf161", "bonds_angstrom": {"O186": 2.081, "O172": 2.109, "O222": 2.111, "O59": 2.112, "O193": 2.135, "O76": 2.245}, "iao_charge": 1.39, "iao_charge_in_the_clean_stack": 1.55}, {"atom": "Hf144", "bonds_angstrom": {"O208": 1.961, "O106": 1.984, "O206": 2.025, "O201": 2.053}, "bond_angles_degrees": [76.8, 97.2, 102.0, 119.9, 123.3, 128.7], "iao_charge": 1.33, "iao_charge_in_the_clean_stack": 1.58}, {"atom": "Hf141", "bonds_angstrom": {"O197": 1.968, "O245": 2.053, "O250": 2.088, "O201": 2.097, "O183": 2.138}, "iao_charge": 1.35, "iao_charge_in_the_clean_stack": 1.52}], "distances_across_the_defect_angstrom": {"Hf144–Hf141": 3.19, "Hf150–Hf144": 3.33, "Hf150–Hf141": 3.34, "Hf150–Hf161": 3.36, "Hf161–Hf141": 3.84, "Hf161–Hf144": 4.14}, "largest_move_of_a_host_atom_angstrom": {"within 5 Å": 0.08}, "localised_orbitals": [{"eV": 2.33, "spin": "both", "filling": 1.0, "share_on_the_near_atoms": 0.91, "largest_shares": {"Hf144": 0.18, "Hf150": 0.17, "Hf161": 0.14, "Hf141": 0.13}}, {"eV": 5.09, "spin": "both", "filling": 0.0, "share_on_the_near_atoms": 0.49, "largest_shares": {"Hf144": 0.12, "Hf141": 0.07, "Hf161": 0.07, "Hf150": 0.04}}, {"eV": 5.12, "spin": "both", "filling": 0.0, "share_on_the_near_atoms": 0.34, "largest_shares": {"Hf144": 0.09, "Hf141": 0.06, "Hf161": 0.05}}], "included_correction_for_periodic_images_eV": 0.0, "near_atoms_angstrom": {"Hf150": [-1.38, -1.61, -0.24], "Hf161": [-0.54, 0.76, 1.99], "Hf141": [-0.48, 1.19, -1.82], "Hf144": [1.79, -0.9, -1.0], "O245": [-1.91, -0.26, -1.54], "O206": [0.4, -2.36, -0.77], "O186": [1.37, 1.5, 1.62], "O193": [-1.49, -1.15, 1.82], "O201": [1.59, 0.91, -1.95], "O183": [0.16, 2.73, -0.48], "O59": [-1.83, 2.21, 1.16], "O222": [0.76, -0.51, 3.06], "O208": [2.95, -1.18, 0.55], "Hf169": [2.24, 2.96, 0.56], "O250": [-0.91, 0.35, -3.69], "O106": [2.02, -2.01, -2.63], "O232": [-3.24, -2.15, 0.31], "O197": [-1.48, 2.77, -2.43], "O231": [-1.73, -3.02, -1.99], "O172": [-2.2, 1.02, 3.28], "O76": [0.14, 1.94, 3.77]}}, "change of HSE06's formation energy in a cell of twice the area, eV": 0.0}], "to_add_to_HSE06's_formation_energies_eV": {"with O from amorphous HfO₂ that is in equilibrium with the element Hf": -5.2}, "charges_tried_and_not_held": {"HSE06": {"+1": "an electron lay in the stack's own empty states, wholly or in part"}, "r²SCAN": {"+1": "an electron lay in the stack's own empty states, wholly or in part"}}, "agreement_of_the_functionals": {"formation_energies_of_one_sign": "2 of 2"}, "levels_in_a_second_code_eV": {"about": "Single points in VASP 6.6.1, at 600 eV in r²SCAN and 450 eV in HSE06, on the same structures, in the lowest of the spins tried and with no test of where the charge lies, with the same correction, and lined up with our DFT code's band edges by the middle of the clean cell's gap.", "r²SCAN": {"+2/0": 3.22}}, "run_times": ["r²SCAN relaxation in our DFT code, 8 runs (249 to 250 atoms): 114 to 2,259 s each on 16 vCPUs (AMD EPYC, Intel Xeon, Intel Xeon Platinum 8488C).", "search of the defect's forms with the learned potential PET-MAD, 2 runs (249 atoms): 303 to 433 s each on 16 vCPUs (Intel Xeon).", "r²SCAN single point with a search for lower states in our DFT code, 3 runs (249 to 250 atoms): 163 to 1,334 s each on 32 vCPUs (AMD EPYC, Intel Xeon).", "r²SCAN rough single points on the proposed forms in our DFT code (249 atoms): 116 s on 16 vCPUs (Intel Xeon).", "r²SCAN relaxation in our DFT code (249 atoms): 21 s on one H100.", "relaxations with a learned potential, and not DFT, 4 runs (249 atoms): 7 to 19 s each on one shared H100.", "HSE06 relaxation in our DFT code (250 atoms): 29 s on one H200.", "HSE06 single point with a search for lower states in our DFT code (250 atoms): 55 s on one H200.", "HSE06 relaxation in our DFT code, 3 runs (249 atoms): 461 to 1,633 s each on 32 vCPUs (AMD EPYC, AMD EPYC 9755).", "HSE06 single point with a search for lower states in our DFT code, 2 runs (249 atoms): 60 to 67 s each on one H100.", "HISS single point with a search for lower states in our DFT code, 2 runs (249 atoms): 4,123 to 4,384 s each on 32 vCPUs (Intel Xeon).", "HISS single point with a search for lower states in our DFT code (250 atoms): 83 s on one H200.", "TASK single point with a search for lower states in our DFT code, 3 runs (249 to 250 atoms): 154 to 576 s each on 32 vCPUs (AMD EPYC, Intel Xeon).", "HSE06 relaxation in our DFT code (500 atoms): 877 s on 60 vCPUs (Intel Xeon).", "HSE06 relaxation in our DFT code, 2 runs (499 atoms): 62 to 78 s each on one H100."]}